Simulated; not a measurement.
{"property": "formation energy and charge levels of a defect in a 2D semiconductor or insulator", "host": "monolayer WSe₂ (2H) under 2% biaxial tension", "formula": "WSe2", "defect": "a vacancy on a site of W", "symbol": "v_W", "series": ["Atoms on a site of W, in monolayer WSe₂ under 2% biaxial tension, with what is put in changing", "v_W in monolayer WSe₂, with the biaxial strain changing"], "method": "Plane-wave PAW DFT in our DFT code, on a free-standing monolayer that repeats only in its plane, with no symmetry and no vibrations. r²SCAN+rVV10 made 101 rough relaxations in a cell of 48 sites at one k-point, from different sites, remade bonds, random moves and net spins, and from the lowest neutral shapes among 120 relaxations in the learned potential PET-MAD and in another. r²SCAN+rVV10 relaxed the lowest few at each charge in the main cell of 108 sites at Γ, and HSE06, which has no dispersion here, relaxed the lowest few of those, and each charge's shape at the next. r²SCAN+rVV10 also tried HSE06's lowest. rev-vdW-DF2 relaxed only r²SCAN+rVV10's lowest, or failing that HSE06's. Each of these three functionals has its own lattice, which is strained and held. Forces were brought under 0.025 eV/Å. The charges from −2 to +2 were tried. The screened hybrid is a single point on HSE06's structure. It is r²SCAN with a share of exact exchange that follows the sheet's calculated screening, from 6% at short range to 100% at long range. Spin–orbit coupling is only in the values that name it, which are single points with any moment along the normal. Each listed charge's lowest state in the main cell was tested by our DFT code's search for lower electronic states. A charged cell is corrected to a lone defect by our own form of the dielectric-slab correction (after Komsa and others, Phys. Rev. X 4, 031044), with r²SCAN+rVV10's static polarisabilities and the far atoms' potentials.", "lab_check_and_known_error": "This kind missed its lab check for levels, sites and ionisation energies, and passed it for the type of doping. The levels were measured by tunnelling in Mo and W dichalcogenides on substrates, while these sheets are free, and are themselves uncertain by 0.1 to 0.35 eV. With spin–orbit shifts added, HSE06's one-electron levels missed 21 measured depths by 0.30 eV on average (14% of the gap, against a mark of 10%), mostly by being shallower, and ordered 87% of clearly different pairs rightly. Its charge transition levels missed 12 by 0.29 eV (15%), the screened hybrid's by 0.27 (14%), and both ordered only 55% rightly. HSE06 had the measured type of doping in 24 of 26 cases, and the site, shape or spin in 10 of 14, some of them measured on thicker crystals, and two hosts' ionisation energies missed by 3% on average. Before doubtful measurements were set aside those were 25 of 29, 10 of 15 and, for three hosts, 6%. No formation energy was checked against a measurement. In r²SCAN+rVV10, and mostly in Mo and W dichalcogenides, a cell about twice as large moved formation energies and levels by 0.02 eV on average (under 1% of the mean energy or gap), though a shallow carrier's can move by 0.2. In that functional VASP repeated 49 formation energies to 0.02 eV on average (0.7% of their mean size), and 99 levels to under 0.01 eV (0.3% of the gap). In 59 cases from across this kind, a search with three times the starts found an HSE06 state that was over 0.1 eV lower (4% of a typical gap) at 10 of 195 charges, by up to 0.85 eV, though at none in a Mo or W dichalcogenide.", "definitions": "A defect counts as named while its guests stay near their sites and no other atom leaves its own by most of a bond. Other defects of the same atoms, such as swaps, weren't searched in full. Charge transition levels are thermodynamic, between the lowest shapes and spins found at each charge, and include the weakly screened energy of charging a sheet in vacuum. Of the band gaps, only the screened hybrid's and G₀W₀'s have that energy too, so a level just beyond another method's edge (a negative depth) can be inside a free sheet's gap. The screened hybrid's depths can be a few tenths of an eV too large, as its gap is mostly wider than G₀W₀'s and lacks spin–orbit coupling. A substrate or a dielectric would narrow the gap, and make donors and acceptors shallower. A carrier spreads over the cell if its mean weight on the outer half of the atoms is over 60% of that on all. A charge that is only such a carrier isn't counted, and a method that doesn't hold a charge has no value for its levels. A defect that is positive at mid-gap acts as a donor, and one that is negative as an acceptor, while a neutral one may still be a deep trap. There two charges are given where a level lies within 0.1 eV, and a neutral defect's spread carrier counts as given up. The screening length is 2π times the in-plane polarisability. One-electron levels are Kohn–Sham eigenvalues above that method's valence band, aligned by the far atoms with no charge correction. They're among the ten bands on either side of the last filled one, less those that spread over the cell. Without spin or spin–orbit coupling each holds two electrons. HSE06's solid reservoirs have r²SCAN+rVV10's cells, which are scaled to its own minimum unless they hold layers, chains or molecules. In a limit that is rich in one of the host's elements, the monolayer sets the other's, and no further compound is considered. A method in which the monolayer is unstable against its elements has no such limits. Heights count from the bent sheet, and nearest atoms are in Å from the defect's middle, with z along the normal. Moments are Hirshfeld's. A small v is a vacancy.", "notes": ["v_W(+1) has another spin within 0.05 eV in HSE06, so its spin is undecided.", "v_W(-1) has another spin within 0.05 eV in HSE06, so its spin is undecided.", "v_W(-2) has another spin within 0.05 eV in HSE06, so its spin is undecided.", "In HSE06 the level to the charge +2 lies well inside the valence band, and isn't listed.", "In HSE06 the charge +1 is stable over less than 0.15 eV, which is within the method's error.", "In the screened hybrid the charge -2 is stable over less than 0.15 eV, which is within the method's error."], "host_values": {"lattice_constants_Å": {"HSE06": [3.353], "r²SCAN+rVV10": [3.365], "rev-vdW-DF2": [3.37]}, "bonds_in_HSE06_Å": {"W–Se": [2.54]}, "band_gap_eV": {"HSE06": 1.79, "screened hybrid": 2.29, "r²SCAN+rVV10": 1.46, "rev-vdW-DF2": 1.37, "r²SCAN+rVV10 with spin–orbit coupling": 1.17}, "valence_band_from_the_vacuum_eV": {"HSE06": -5.56, "screened hybrid": -5.84, "r²SCAN+rVV10": -5.44, "rev-vdW-DF2": -5.41, "r²SCAN+rVV10 with spin–orbit coupling": -5.17}, "static_screening_length_in_r²SCAN+rVV10_Å": 45.5, "formation_energy_eV_per_formula_unit": {"HSE06": -1.91, "r²SCAN+rVV10": -1.59, "rev-vdW-DF2": -1.45}}, "formation_energy_when_neutral_eV": {"from bcc W": {"HSE06": 5.74, "r²SCAN+rVV10": 5.18, "rev-vdW-DF2": 4.91}, "W-rich": {"HSE06": 5.74, "r²SCAN+rVV10": 5.18, "rev-vdW-DF2": 4.91}, "Se-rich": {"HSE06": 3.83, "r²SCAN+rVV10": 3.59, "rev-vdW-DF2": 3.46}}, "charge_with_the_Fermi_level_at_mid_gap": {"HSE06": "0", "screened hybrid": "0", "r²SCAN+rVV10": "0", "rev-vdW-DF2": "0"}, "charges_stable_within_the_gap": {"HSE06": [1, 0, -1], "screened hybrid": [1, 0, -1, -2]}, "charge_transition_levels": [{"transition": "(+1/0)", "from_the_vacuum_eV": {"HSE06": -5.48, "screened hybrid": -5.51, "r²SCAN+rVV10": -5.49, "rev-vdW-DF2": -5.51, "r²SCAN+rVV10 with spin–orbit coupling": -5.45}, "above_the_valence_band_eV": {"HSE06": 0.08, "screened hybrid": 0.34, "r²SCAN+rVV10": -0.06, "rev-vdW-DF2": -0.1, "r²SCAN+rVV10 with spin–orbit coupling": -0.28}, "below_the_conduction_band_eV": {"HSE06": 1.71, "screened hybrid": 1.95, "r²SCAN+rVV10": 1.51, "rev-vdW-DF2": 1.47, "r²SCAN+rVV10 with spin–orbit coupling": 1.45}}, {"transition": "(0/-1)", "from_the_vacuum_eV": {"HSE06": -4.5, "screened hybrid": -4.52, "r²SCAN+rVV10": -4.52, "rev-vdW-DF2": -4.5, "r²SCAN+rVV10 with spin–orbit coupling": -4.5}, "above_the_valence_band_eV": {"HSE06": 1.06, "screened hybrid": 1.33, "r²SCAN+rVV10": 0.92, "rev-vdW-DF2": 0.91, "r²SCAN+rVV10 with spin–orbit coupling": 0.67}, "below_the_conduction_band_eV": {"HSE06": 0.73, "screened hybrid": 0.96, "r²SCAN+rVV10": 0.53, "rev-vdW-DF2": 0.46, "r²SCAN+rVV10 with spin–orbit coupling": 0.5}}, {"transition": "(-1/-2)", "from_the_vacuum_eV": {"HSE06": -3.65, "screened hybrid": -3.68, "r²SCAN+rVV10": -3.69, "rev-vdW-DF2": -3.66, "r²SCAN+rVV10 with spin–orbit coupling": -3.64}, "above_the_valence_band_eV": {"HSE06": 1.91, "screened hybrid": 2.17, "r²SCAN+rVV10": 1.75, "rev-vdW-DF2": 1.74, "r²SCAN+rVV10 with spin–orbit coupling": 1.52}, "below_the_conduction_band_eV": {"HSE06": -0.12, "screened hybrid": 0.12, "r²SCAN+rVV10": -0.29, "rev-vdW-DF2": -0.38, "r²SCAN+rVV10 with spin–orbit coupling": -0.36}}], "agreement_of_the_methods": "HSE06, r²SCAN+rVV10 and rev-vdW-DF2 agree on the sign of the formation energy from the elements, and span 0.83 eV, or 14% of the largest. HSE06, screened hybrid, r²SCAN+rVV10 and rev-vdW-DF2 agree on its charge at mid-gap. From the vacuum, the 4 functionals' (+1/0) levels span 0.03 eV, or 2% of HSE06's gap. From the vacuum, the 4 functionals' (0/-1) levels span 0.02 eV, or 1% of HSE06's gap. From the vacuum, the 4 functionals' (-1/-2) levels span 0.04 eV, or 2% of HSE06's gap.", "states": [{"charge": 1, "method": "HSE06", "net_spin_μB": 1, "structure": "A site of W is empty, and around it Se–Se is 3.04, 3.24 (×2), 3.46 (×2), 3.54 (×2) and 3.58 (×2) Å, against 3.28 and 3.35 Å in the perfect sheet.", "largest_moments_μB": ["Se 0.42", "Se 0.41", "Se 0.08", "Se 0.08"], "one_electron_levels_in_the_gap_eV": {"HSE06": ["0.78: up, empty, 65% on W, 35% on Se", "0.82: up, empty, 61% on W, 39% on Se", "1.20: up, empty, 62% on W, 38% on Se", "0.10: down, filled, 75% on Se, 25% on W", "0.70: down, empty, 62% on W, 38% on Se", "0.78: down, empty, 90% on Se, 10% on W", "0.90: down, empty, 56% on W, 44% on Se", "1.22: down, empty, 60% on W, 40% on Se"], "r²SCAN+rVV10 with spin–orbit coupling": ["0.13: empty", "0.19 (×2): empty", "0.38 (×2): empty", "0.61 (×2): empty"]}, "charge_correction_eV": 0.67, "nearest_atoms": ["Se 1.71 -1.01 1.52", "Se 1.74 -0.98 -1.52", "Se -0.02 2.00 -1.53", "Se -1.75 -0.98 1.53", "Se -1.80 -1.10 -1.70", "Se 0.05 2.11 1.70", "W -1.64 3.01 -0.01", "W -3.43 -0.08 0.01", "W 1.65 3.03 0.10", "W -1.80 -2.94 -0.10", "W 1.79 -2.98 -0.02", "W 3.48 -0.06 0.02"], "next_states_found": [{"higher_by_eV": {"HSE06": 0.01}, "net_spin_μB": 3, "structure": "A site of W is empty, and around it Se–Se is 3.09 (×2), 3.14, 3.41 (×2) and 3.48 (×4) Å, against 3.28 and 3.35 Å in the perfect sheet."}, {"higher_by_eV": {"HSE06": 0.04}, "net_spin_μB": 1, "structure": "A site of W is empty, and around it Se–Se is 3.08 (×2), 3.14, 3.45 (×2) and 3.50 (×4) Å, against 3.28 and 3.35 Å in the perfect sheet. Its moments are opposed (a broken-symmetry state), so this isn't a true gap between multiplets."}]}, {"charge": 0, "method": "HSE06", "net_spin_μB": 0, "structure": "A site of W is empty, and around it Se–Se is 3.24 (×3), 3.56 (×3) and 3.58 (×3) Å, against 3.28 and 3.35 Å in the perfect sheet.", "one_electron_levels_in_the_gap_eV": {"HSE06": ["0.14 (×2): up, filled, 76% on Se, 24% on W", "1.00 (×2): up, empty, 57% on W, 42% on Se", "1.42: up, empty, 61% on W, 39% on Se", "0.14 (×2): down, filled, 76% on Se, 24% on W", "1.00 (×2): down, empty, 57% on W, 42% on Se", "1.42: down, empty, 61% on W, 39% on Se"], "r²SCAN+rVV10 with spin–orbit coupling": ["0.37 (×2): empty", "0.52 (×2): empty", "0.79 (×2): empty"]}, "nearest_atoms": ["Se -1.74 -1.07 -1.60", "Se 1.74 -1.07 1.61", "Se 0.05 2.06 1.62", "Se 1.81 -0.98 -1.63", "Se -0.05 2.08 -1.63", "Se -1.83 -1.00 1.64", "W 3.43 -0.09 -0.05", "W -3.43 -0.09 0.06", "W -1.64 3.02 -0.04", "W 1.79 -2.93 0.04", "W -1.79 -2.94 -0.04", "W 1.64 3.02 0.04"], "next_states_found": [{"higher_by_eV": {"HSE06": 0.1}, "net_spin_μB": 2, "structure": "A site of W is empty, and around it Se–Se is 3.13, 3.17, 3.29, 3.33, 3.37, 3.56 and 3.59 (×3) Å, against 3.28 and 3.35 Å in the perfect sheet."}, {"higher_by_eV": {"HSE06": 0.14}, "net_spin_μB": 4, "structure": "A site of W is empty, and around it Se–Se is 3.08, 3.11 (×2), 3.40 (×4) and 3.48 (×2) Å, against 3.28 and 3.35 Å in the perfect sheet."}]}, {"charge": -1, "method": "HSE06", "net_spin_μB": 1, "structure": "A site of W is empty, and around it Se–Se is 3.26 (×3), 3.56 (×4) and 3.65 (×2) Å, against 3.28 and 3.35 Å in the perfect sheet.", "largest_moments_μB": ["W 0.30", "W 0.30", "W 0.18", "W 0.17"], "one_electron_levels_in_the_gap_eV": {"HSE06": ["0.27: up, filled, 88% on Se, 12% on W", "0.43: up, filled, 92% on Se, 8% on W", "0.49: up, filled, 64% on W, 36% on Se", "1.13: up, empty, 60% on W, 40% on Se", "1.45: up, empty, 59% on W, 41% on Se", "0.32: down, filled, 87% on Se, 13% on W", "0.39: down, filled, 92% on Se, 8% on W", "1.18: down, empty, 61% on W, 39% on Se", "1.27: down, empty, 66% on W, 34% on Se", "1.68: down, empty, 67% on W, 33% on Se"], "r²SCAN+rVV10 with spin–orbit coupling": ["0.11: filled", "0.15: filled", "0.22 (×2): filled", "0.27: filled", "0.58 (×2): empty", "0.73: empty", "0.86: empty", "1.04: empty"]}, "charge_correction_eV": 0.76, "nearest_atoms": ["Se 1.73 -0.98 -1.54", "Se -1.73 -0.98 1.55", "Se 0.03 2.10 1.62", "Se -0.03 2.11 -1.65", "Se -1.82 -1.07 -1.71", "Se 1.83 -1.07 1.72", "W -3.41 -0.12 -0.04", "W 3.41 -0.12 0.04", "W -1.74 -2.93 -0.03", "W 1.74 -2.94 0.04", "W 1.63 3.04 0.04", "W -1.64 3.03 -0.06"], "next_states_found": [{"higher_by_eV": {"HSE06": 0.04}, "net_spin_μB": 3, "structure": "A site of W is empty, and around it Se–Se is 3.01, 3.25 (×2), 3.42 (×4) and 3.63 (×2) Å, against 3.28 and 3.35 Å in the perfect sheet."}, {"higher_by_eV": {"HSE06": 0.13}, "net_spin_μB": 5, "structure": "A site of W is empty, and around it Se–Se is 3.09 (×3) and 3.37 (×6) Å, against 3.28 and 3.35 Å in the perfect sheet."}]}, {"charge": -2, "method": "HSE06", "net_spin_μB": 2, "structure": "A site of W is empty, and around it Se–Se is 3.26 (×3), 3.61 (×5) and 3.63 Å, against 3.28 and 3.35 Å in the perfect sheet.", "largest_moments_μB": ["W 0.30", "W 0.30", "W 0.30", "W 0.30", "W 0.29", "W 0.29"], "one_electron_levels_in_the_gap_eV": {"HSE06": ["0.50 (×2): up, filled, 92% on Se, 8% on W", "0.71 (×2): up, filled, 63% on W, 37% on Se", "1.44: up, empty, 58% on W, 42% on Se", "0.52 (×2): down, filled, 92% on Se, 8% on W", "1.51 (×2): down, empty, 66% on W, 34% on Se"], "r²SCAN+rVV10 with spin–orbit coupling": ["0.32 (×3): filled", "0.35 (×2): filled", "0.55: filled", "0.81: empty", "0.92: empty", "0.96: empty"]}, "charge_correction_eV": 2.98, "nearest_atoms": ["Se 1.79 -1.04 1.61", "Se 0.00 2.08 -1.62", "Se -1.80 -1.04 -1.62", "Se 0.00 2.10 1.64", "Se -1.81 -1.05 1.64", "Se 1.82 -1.05 -1.65", "W -3.43 -0.10 0.00", "W 1.79 -2.92 -0.01", "W 3.43 -0.09 -0.01", "W -1.63 3.02 0.00", "W 1.64 3.02 0.00", "W -1.79 -2.93 0.00"], "next_states_found": [{"higher_by_eV": {"HSE06": 0.02}, "net_spin_μB": 0, "structure": "A site of W is empty, and around it Se–Se is 3.26 (×3), 3.59 (×3), 3.60 (×2) and 3.62 Å, against 3.28 and 3.35 Å in the perfect sheet. Its moments are opposed (a broken-symmetry state), so this isn't a true gap between multiplets."}, {"higher_by_eV": {"HSE06": 0.19}, "net_spin_μB": 4, "structure": "A site of W is empty, and around it Se–Se is 2.97, 3.25 (×2), 3.40 (×4) and 3.57 (×2) Å, against 3.28 and 3.35 Å in the perfect sheet."}]}], "lowest_neutral_shapes_of_the_search": [{"method": "r²SCAN+rVV10, roughly, in the small cell", "above_the_lowest_eV": 0.0, "net_spin_μB": 2, "structure": "A site of W is empty, and around it Se–Se is 3.16, 3.18, 3.30, 3.34, 3.38, 3.51 (×2) and 3.55 (×2) Å, against 3.28 and 3.37 Å in the perfect sheet."}, {"method": "r²SCAN+rVV10, roughly, in the small cell", "above_the_lowest_eV": 0.28, "net_spin_μB": 2, "structure": "A site of W is empty, and around it Se–Se is 2.41, 3.24 (×2), 3.26 (×2), 3.28, 3.31 and 3.63 (×2) Å, against 3.28 and 3.37 Å in the perfect sheet. Of the host's atoms, these have drawn together: Se–Se from 3.28 to 2.41 Å."}, {"method": "r²SCAN+rVV10, roughly, in the small cell", "above_the_lowest_eV": 0.33, "net_spin_μB": 0, "structure": "One Se lies 0.20 Å along the normal and 1.08 Å sideways from a site of W, with 1 Se at 2.36 Å and 2 W at 2.56 and 2.59 Å. From it, that site's other neighbours are 4 Se at 3.17 (×2), 3.23 and 3.28 Å. A site of Se is empty, and around it W–W is 3.31 Å, against 3.37 Å in the perfect sheet. Those two sites are 2.54 Å apart."}, {"method": "r²SCAN+rVV10, roughly, in the small cell", "above_the_lowest_eV": 0.65, "net_spin_μB": 6, "structure": "A site of W is empty, and around it Se–Se is 2.93 (×3) and 3.39 (×6) Å, against 3.28 and 3.37 Å in the perfect sheet."}], "run_times": ["r²SCAN+rVV10 single point in our DFT code (48 atoms): 22 s on 4 vCPUs (AMD EPYC).", "r²SCAN+rVV10 rough relaxations of the search, up to eight in turn, in our DFT code, 24 runs (47 atoms): 51 to 4,715 s each on 4 vCPUs (AMD EPYC, Intel Xeon).", "relaxations with a learned potential, and not DFT (47 atoms): 10 s on one shared H100.", "relaxations with the learned potential PET-MAD, and not DFT (47 atoms): 50 s on 16 vCPUs (Intel Xeon).", "r²SCAN+rVV10 single point in our DFT code, 7 runs (107 to 108 atoms): 34 to 209 s each on 16 vCPUs (AMD EPYC, Intel Xeon).", "r²SCAN+rVV10 relaxation in our DFT code, 22 runs (107 atoms): 70 to 802 s each on 16 vCPUs (AMD EPYC, AMD EPYC 9755, Intel Xeon).", "HSE06 single point in our DFT code (108 atoms): 14 s on one H200.", "HSE06 relaxation in our DFT code, 18 runs (107 atoms): 188 to 4,331 s each on 16 vCPUs (AMD EPYC, AMD EPYC 9755, Intel Xeon, Intel Xeon 6975P-C).", "HSE06 search for a lower electronic state in our DFT code, 5 runs (107 atoms): 706 to 5,236 s each on 32 vCPUs (AMD EPYC, Intel Xeon).", "r²SCAN+rVV10 search for a lower electronic state in our DFT code, 6 runs (107 atoms): 164 to 1,511 s each on 16 vCPUs (AMD EPYC, Intel Xeon).", "screened hybrid single point in our DFT code (108 atoms): 32 s on one H200.", "screened hybrid single point with a search for a lower electronic state in our DFT code, 5 runs (107 atoms): 46 to 117 s each on one H100.", "rev-vdW-DF2 single point in our DFT code (108 atoms): 33 s on 16 vCPUs (AMD EPYC).", "rev-vdW-DF2 relaxation with a search for a lower electronic state in our DFT code, 5 runs (107 atoms): 144 to 752 s each on 16 vCPUs (AMD EPYC, Intel Xeon).", "r²SCAN+rVV10 spin–orbit single point in our DFT code (108 atoms): 16 s on one H200.", "r²SCAN+rVV10 spin–orbit single point with a search for a lower electronic state in our DFT code, 5 runs (107 atoms): 20 to 354 s each on one H100."]}